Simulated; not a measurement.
{"formula": "Rb3K2IO6", "space_group": "C2/m", "property": "elastic stiffness", "method": {"name": "r²SCAN, from the stresses under strains of about 1% with the atoms relaxed, at 0 K", "program": "dft", "known_error": "In our tests of r²SCAN on semiconductors and insulators without moments, the bulk modulus was typically 6% from the measured one (167 crystals), and the shear modulus 4%, mostly too high (57)."}, "notes": ["The constants are the independent ones, in Voigt's notation, with x along a and y in the plane of a and b.", "The first three moduli are a polycrystal's, as Hill's means of Reuss's and Voigt's bounds, and they give the sound speeds and the Debye temperature. The hydrostatic bulk modulus is a single crystal's, in the limit of zero pressure. The minimum conductivity is Cahill's estimate of what vibrations alone would carry in the same solid fully disordered, at high temperature, and isn't the crystal's.", "An elastically stable crystal can still have unstable vibrations.", "The values leave out spin–orbit coupling.", "The remaining notes are on the crystal's structure and ground state.", "The gap in r²SCAN is typically 20 to 30% too narrow, by our tests."], "caution": "Some of these results are doubtful; see the notes after them.", "values": {"bulk_modulus_GPa": 40.4, "shear_modulus_GPa": 18.8, "young_modulus_GPa": 48.7, "poisson_ratio": 0.3, "elastically_stable": true, "elastic_constants_GPa": {"C11": 78.8, "C12": 28.0, "C13": 22.5, "C22": 74.6, "C23": 10.6, "C33": 90.6, "C44": 6.3, "C55": 24.7, "C66": 21.2, "C15": 9.9, "C25": -3.6, "C35": 4.4, "C46": -2.9}, "density_g_per_cm3": 4.2, "hydrostatic_bulk_modulus_GPa": 40.1, "bulk_modulus_bounds_GPa": [40.1, 40.7], "shear_modulus_bounds_GPa": [14.9, 22.6], "universal_anisotropy_index": 2.6, "bulk_over_shear_modulus": 2.15, "young_moduli_along_x_y_z_GPa": [60.1, 62.4, 83.9], "linear_compressibilities_along_x_y_z_per_TPa": [7.42, 9.3, 8.26], "longitudinal_sound_speed_km_per_s": 3.95, "transverse_sound_speed_km_per_s": 2.11, "mean_sound_speed_km_per_s": 2.36, "debye_temperature_K": 266, "minimum_lattice_thermal_conductivity_W_per_m_K": 0.65}, "structure": {"cell": {"a": 6.507, "b": 11.102, "c": 6.475, "beta": 109.46}, "sites": [["Rb", "2a", 0, 0, 0], ["Rb", "4g", 0, 0.3252, 0], ["K", "4h", 0, 0.1653, 0.5], ["I", "2d", 0, 0.5, 0.5], ["O", "4i", 0.3229, 0, 0.6842], ["O", "8j", 0.1814, 0.378, 0.6794]], "relaxed_in": "r²SCAN", "starting_structure": "a calculated one from the Alexandria database"}, "ground_state": {"method": "r²SCAN", "program": "dft", "energy_above_hull_meV_per_atom": 1, "magnetic_order": "none"}, "notes_on_the_results": {"notes": ["The crystal is so anisotropic that its polycrystal's shear modulus, and what follows from that, is only a rough guide."]}, "run_times": {"this_property": ["r²SCAN relaxation in a fixed cell for the elastic constants, 9 runs (12 atoms, 84 k-points): from 6 s to 30 s (both of those: 4 steps) on 16 vCPUs, summing to 2.2 min."]}}